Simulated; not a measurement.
{"formula": "BaMg2Ag2Sn2", "space_group": "R-3m", "property": "orbital make-up of the electronic states", "method": {"name": "r²SCAN, with Löwdin's projections of the states", "program": "our DFT code", "known_error": "In our tests on 61 crystals, our DFT code and VASP agreed within 0.05 eV on a centre and 1 point on a share nine times in ten, but another choice of orbitals often changes a share by 10 to 60% of itself, and typically moves a centre by 0.1 eV, or by 0.3 for an early metal's d and 0.7 for a metal's p."}, "notes": ["Our DFT code projects the states on free atoms' orbitals, made orthogonal by Löwdin's method, and our own script averages over energy, so counts and shares are approximate.", "A shell's centre is the mean energy of the middle 80% of its filled states, over all its element's atoms, and its marks are the means around their 10% and 90% points. Its count includes its share of the bonds, so a formally empty shell has one too.", "Energies are from the Fermi level, and states are counted down to −12 eV, or −17 for Ba 5p, Sn 5s and Sn 5p. A shell may have gaps between its marks, so its centre is a mean and needn't be a level. Weight in a distant band can pull a mark far out, and the centre too.", "Densities of states are of both spins, and are converged to about 5%, except beside narrow peaks and in dips. Those at the Fermi level are averaged over about 0.1 eV, so beside a steep edge they take in its tail.", "The rest of the states lies in shells that aren't named, such as most elements' outer s, or in no orbital, as between the atoms. Most metals' empty p shells aren't projected on, so their neighbours' counts and shares take in part of that weight.", "The empty d shell of Ba is projected on for the shares, and not for the counts.", "The d shell of Ba is wide enough to take in part of the neighbours' states, so its weight at the Fermi level can be too high.", "These states are calculated without spin–orbit coupling, which would split Ba 5p and Sn 5p."], "structure": {"cell": {"a": 4.763, "c": 27.436}, "sites": [["Ba", "3a", 0, 0, 0], ["Mg", "6c", 0, 0, 0.1383], ["Ag", "6c", 0, 0, 0.4419], ["Sn", "6c", 0, 0, 0.2484]], "relaxed_in": "r²SCAN", "starting_structure": "a calculated one from the Alexandria database"}, "values": {"filled_shells": {"Ba 5p": {"electrons_per_atom": 6.0, "centre_eV": -14.13, "lower_mark_eV": -14.2, "upper_mark_eV": -14.0}, "Ag 4d": {"electrons_per_atom": 9.8, "centre_eV": -5.29, "lower_mark_eV": -5.8, "upper_mark_eV": -4.5}, "Sn 5s": {"electrons_per_atom": 1.7, "centre_eV": -7.45, "lower_mark_eV": -8.7, "upper_mark_eV": -3.3}, "Sn 5p": {"electrons_per_atom": 4.0, "centre_eV": -2.25, "lower_mark_eV": -5.3, "upper_mark_eV": -0.8}}, "states_at_the_fermi_level_per_eV_per_atom": 0.28, "mean_states_per_eV_per_atom_in_ranges_from_the_fermi_level": {"−1.5 to 0 eV": 0.42, "−0.3 to 0 eV": 0.26, "0 to 0.3 eV": 0.25, "0 to 1.5 eV": 0.27}, "shares_at_the_fermi_level_percent": {"Sn 5p": 36, "Ba 5d": 31, "Ag 4d": 3, "Sn 5s": 1, "the rest": 29}, "states_at_the_fermi_level_per_eV_per_atom_of_its_element": {"Ba 5d": 0.62, "Ag 4d": 0.033, "Sn 5s": 0.009, "Sn 5p": 0.36}}, "ground_state": {"method": "r²SCAN", "program": "our DFT code", "energy_above_hull_meV_per_atom": 11, "magnetic_order": "none"}, "notes_on_the_results": {"notes": ["Within 1.5 eV of the Fermi level the density of states, per eV and atom and averaged over about 0.1 eV, is highest (0.78) at −1.25 eV. It stays above half of that from −1.73 to −0.93 eV, which reaches beyond those 1.5 eV. Within 1.5 eV of the Fermi level it is lowest (0.18) at −0.40 eV."]}, "run_times": {"this_property": ["Our DFT code, r²SCAN single point with density of states, 2 runs (7 atoms, 9×9×9 k-mesh, 16×16×16 k-mesh for the density of states): 27 to 30 s each on 16 vCPUs (AMD EPYC).", "Of these, the runs added for the analysis of the shells (methods run: r²SCAN) used 8.0 vCPU-minutes.", "Of these, the runs added for the analysis of the Fermi level (methods run: r²SCAN) used 7.2 vCPU-minutes.", "A calculation may also rest on runs that weren't added for it."]}}